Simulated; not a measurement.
{"series": "One layer on WSSe (Se–W–S from the bottom), antiparallel, on a common lattice", "what_changes": "the upper layer", "about": "These values are gathered from the members' own records, and the series may have further members that aren't given here. A pair of members is compared in the methods that have both. The methods disagree on it if two put it in opposite orders, each by more than any stated margin, and it's otherwise too close to tell if one is within that margin. Signs are counted likewise. A percentage is null where the mean size is within the margin. Agreement between methods doesn't show that they're right.", "quantities": [{"quantity": "the barrier to sliding out of the lower hollow, in meV per cell"}, {"quantity": "the binding energy, in meV/Å²"}, {"quantity": "the spacing in the lower hollow, in Å", "methods_and_checks": ["Plane-wave PAW DFT in VASP, for free-standing layers with static nuclei, each in its method's own structure. Any values in HSE06 or the RPA are instead single points on the r²SCAN+rVV10 structures. Each layer's type of structure is assumed, and it may never have been made in that form. r²SCAN+rVV10's steps are 10% off measured ones in bilayers and 20% in thicker stacks, for BN and dichalcogenides. It puts MoS₂'s above those of WS₂, MoSe₂ and WSe₂, where the one study of all four puts it lowest. Barriers, binding energies and gaps weren't checked against measurements, and the one wall's width that was is 51% too large. "], "members": [{"member": "WSSe (S–W–Se from the bottom)", "r²SCAN+rVV10": 3.121, "LDA": 2.938}, {"member": "boron phosphide", "r²SCAN+rVV10": 3.375, "LDA": 3.175}], "agreement": {"margin": 0.005, "all methods": {"on_each_member's_sign": {"agree": 2, "disagree": 0}, "on_each_pair's_order": {"agree": 1, "disagree": 0}}, "LDA against r²SCAN+rVV10": {"on_each_member's_sign": {"agree": 2, "disagree": 0}, "on_each_pair's_order": {"agree": 1, "disagree": 0}, "mean_difference": -0.192, "mean_absolute_difference_as_percent_of_the_mean_size": 5.9, "mean_absolute_difference_in_changes_between_members_as_percent_of_their_mean_size": 6.7}}}, {"quantity": "the gap in the hollow that is lower in r²SCAN+rVV10, in eV", "methods_and_checks": ["Plane-wave PAW DFT in VASP, for free-standing layers with static nuclei, each in its method's own structure. Any values in HSE06 or the RPA are instead single points on the r²SCAN+rVV10 structures. Each layer's type of structure is assumed, and it may never have been made in that form. r²SCAN+rVV10's steps are 10% off measured ones in bilayers and 20% in thicker stacks, for BN and dichalcogenides. It puts MoS₂'s above those of WS₂, MoSe₂ and WSe₂, where the one study of all four puts it lowest. Barriers, binding energies and gaps weren't checked against measurements, and the one wall's width that was is 51% too large. "], "members": [{"member": "WSSe (S–W–Se from the bottom)", "r²SCAN+rVV10": 1.314, "LDA": 1.02, "HSE06": 1.709}, {"member": "boron phosphide", "r²SCAN+rVV10": 1.103, "LDA": 0.815, "HSE06": 1.346}], "agreement": {"margin": 0.02, "all methods": {"on_each_member's_sign": {"agree": 2, "disagree": 0}, "on_each_pair's_order": {"agree": 1, "disagree": 0}}, "LDA against r²SCAN+rVV10": {"on_each_member's_sign": {"agree": 2, "disagree": 0}, "on_each_pair's_order": {"agree": 1, "disagree": 0}, "mean_difference": -0.291, "mean_absolute_difference_as_percent_of_the_mean_size": 24.1, "mean_absolute_difference_in_changes_between_members_as_percent_of_their_mean_size": 2.8}, "HSE06 against r²SCAN+rVV10": {"on_each_member's_sign": {"agree": 2, "disagree": 0}, "on_each_pair's_order": {"agree": 1, "disagree": 0}, "mean_difference": 0.319, "mean_absolute_difference_as_percent_of_the_mean_size": 26.4, "mean_absolute_difference_in_changes_between_members_as_percent_of_their_mean_size": 72.0}}}]}